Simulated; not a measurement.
{"material": "amorphous Hf₇₆Al₁₃La₁₁ oxynitride with 34% N", "family": "amorphous high-κ oxides", "design": {"base": "Hf", "second": "Al", "second_percent": 13, "third": "La", "third_percent": 11, "fourth": null, "fourth_percent": 0, "nitrogen": 34}, "nominal_atomic_percent": {"Al": 4.99, "Hf": 29.15, "La": 4.22, "N": 20.96, "O": 40.68}, "method": "One cell of this glass, which learned potentials quenched from the melt and DFT then relaxed. One cell's values scatter about the glass's. Springs kept the hot anions from pairing. So fast a quench leaves more disorder than a real glass has, and the composition may really crystallise or unmix. VASP then calculated the cells in r²SCAN+rVV10 at one k-point, without spin. A cell counts as relaxed if no force is over 0.15 eV/Å. A learned potential proposes how the ions follow a strain or a field, and directions in which it slides are pinned. That can leave one cell's modulus a fifth too high. The moduli are Voigt's averages, an upper bound. Neighbours are counted within 1.32 times the cation's usual distance to its three nearest anions, and their means are over the cations. The mean bond length averages each kind of bond's median. The formation energy is from the elements' crystals and molecules, whose runs had their own cutoff and k-meshes, with no correction. The electrons' responses are plain r²SCAN's. The spectrum is of independent electrons on a finer mesh, with the empty bands raised by HSE06's shift. Tauc's line is fitted where α is 30,000 to 200,000 per cm, and no gap is given where it ends well below the cells' lowest transitions. The index is at 633 nm, from ε∞ in a finite field, with that spectrum's dispersion.", "check_against_measurements": {"summary": "Against measurements on dense films and bulk glasses of oxides and oxynitrides, this method's mean error, and its root-mean-square error in a change, were: density 1% low and 5% (45 cases); Young's modulus 18% low and 21% (29 cases); index 1% high and 3% (34 cases); dielectric constant κ 3% low and 37% (76 cases); Tauc gap 13% low and 23% (31 cases, and 1 with no value). Over amorphous materials of all sorts, they were 1% high and 2% for 50 bond lengths, and 1% high and 13% for 53 coordination numbers. No formation energy or thermal conductivity was compared.", "properties": {"density": {"bar": "met", "least_change_taken_as_resolved": "12%"}, "Young's modulus": {"bar": "missed, with an error in a change of 21% (23% among films), against a bar of 11% and 64% for predicting no change", "least_change_taken_as_resolved": "26%"}, "refractive index": {"bar": "missed, with an error in a change of 4.1% among films, against a bar of 3.5% and 19% for predicting no change", "least_change_taken_as_resolved": "7%"}, "dielectric constant κ": {"bar": "missed, with an error in a change of 37% (45% among films), against a bar of 15% and 90% for predicting no change", "least_change_taken_as_resolved": "57%"}, "Tauc gap": {"bar": "missed, with an error in a change of 23%, against a bar of 9% and 39% for predicting no change", "least_change_taken_as_resolved": "26%"}, "mean bond length": {"bar": "missed, with an error in a change of 2.7% among films, against a bar of 2% and 22% for predicting no change", "least_change_taken_as_resolved": "4%"}, "mean coordination number": {"bar": "missed, with an error in a change of 13% (15% among films), against a bar of 10% and 69% for predicting no change", "least_change_taken_as_resolved": "17%"}}}, "atoms_in_the_cell": {"Al": 5, "Hf": 30, "La": 5, "N": 22, "O": 42}, "density_g_per_cm3": 8.654, "youngs_modulus_gpa": 149.02, "mean_coordination": 5.825, "mean_bond_length_angstrom": 2.153, "formation_energy_ev_per_atom": -2.943, "static_dielectric_constant": 21.109, "refractive_index": 2.294, "tauc_gap_ev": 3.289, "bulk_modulus_gpa": 138.235, "shear_modulus_gpa": 56.433, "electronic_dielectric_constant": 4.993, "hse06_gap_between_levels_at_gamma_ev": 3.515, "failures": [], "structure_from_the_learned_potential": {"cubic_cell_side_angstrom": 11.122, "positions_angstrom": {"Al": [[4.59, 2.981, 10.124], [4.003, 9.608, 6.464], [5.873, 8.772, 4.149], [6.887, 6.272, 3.976], [0.398, 6.15, 0.992]], "Hf": [[1.192, 1.568, 4.921], [7.232, 0.357, 8.106], [6.064, 3.566, 7.669], [2.807, 6.849, 2.637], [3.932, 4.42, 5.092], [2.77, 1.514, 7.722], [0.157, 6.735, 8.665], [6.0, 5.368, 0.354], [1.2, 7.668, 5.339], [10.218, 5.868, 3.574], [2.148, 9.034, 10.949], [9.858, 0.14, 11.063], [4.616, 10.986, 11.01], [7.239, 10.89, 1.861], [8.629, 5.268, 9.153], [1.663, 0.884, 10.682], [3.232, 10.062, 3.057], [7.656, 2.464, 11.042], [5.358, 8.304, 1.444], [10.778, 1.375, 7.815], [0.158, 3.779, 10.097], [8.219, 7.603, 0.914], [1.21, 4.4, 6.843], [1.199, 9.751, 8.041], [2.899, 5.918, 10.521], [8.799, 0.712, 4.98], [5.178, 1.014, 5.202], [3.669, 6.383, 7.542], [10.439, 2.28, 2.326], [9.317, 4.214, 6.187]], "La": [[8.796, 8.106, 6.234], [10.59, 9.473, 3.056], [3.007, 3.091, 2.02], [7.094, 3.317, 3.437], [6.059, 8.366, 9.198]], "N": [[2.548, 2.927, 6.082], [1.07, 0.442, 6.788], [8.719, 1.303, 1.48], [2.433, 5.985, 5.803], [7.459, 6.46, 10.499], [4.209, 8.956, 10.925], [1.599, 8.09, 9.272], [4.809, 4.928, 6.869], [10.568, 0.837, 3.92], [2.543, 10.806, 9.289], [1.189, 2.316, 8.993], [1.803, 8.647, 3.534], [0.053, 1.921, 0.378], [10.543, 4.617, 8.129], [6.907, 6.586, 2.07], [6.341, 3.527, 9.775], [1.897, 7.229, 0.776], [6.378, 1.69, 6.685], [1.998, 5.41, 8.624], [7.774, 4.651, 7.441], [10.448, 7.687, 4.48], [4.374, 8.17, 3.22]], "O": [[4.958, 10.029, 4.959], [9.057, 9.796, 1.148], [5.081, 10.473, 1.932], [9.027, 0.726, 6.986], [9.651, 4.047, 2.604], [8.862, 9.896, 4.763], [2.84, 0.541, 4.178], [4.63, 8.217, 7.297], [7.404, 9.617, 7.602], [0.924, 5.83, 2.742], [10.004, 6.982, 1.707], [10.707, 5.94, 10.486], [1.44, 4.577, 0.386], [9.231, 3.644, 10.379], [6.763, 3.767, 1.249], [4.703, 2.626, 4.115], [3.601, 1.749, 11.004], [2.331, 9.11, 6.373], [4.384, 6.498, 1.065], [4.572, 6.375, 9.456], [5.697, 10.892, 9.3], [3.365, 4.972, 3.182], [9.256, 7.072, 8.439], [7.012, 9.135, 2.861], [4.072, 4.295, 0.027], [4.044, 0.219, 6.796], [6.709, 7.607, 5.086], [1.166, 2.753, 3.22], [0.088, 8.146, 7.076], [8.401, 0.939, 9.741], [0.483, 10.278, 0.313], [6.894, 9.136, 0.271], [8.595, 2.773, 5.035], [5.776, 4.985, 4.28], [8.412, 5.512, 4.613], [6.244, 1.02, 0.516], [10.963, 5.223, 5.442], [4.207, 2.658, 8.486], [6.928, 0.763, 3.843], [10.943, 2.759, 6.238], [2.688, 10.864, 1.198], [10.758, 10.858, 9.083]]}}, "structure_relaxed_by_dft": {"cubic_cell_side_angstrom": 11.119, "positions_angstrom": {"Al": [[4.608, 2.954, 10.138], [4.0, 9.605, 6.457], [5.864, 8.771, 4.145], [6.901, 6.273, 3.947], [0.405, 6.139, 1.001]], "Hf": [[1.19, 1.564, 4.916], [7.234, 0.341, 8.116], [6.06, 3.537, 7.655], [2.813, 6.807, 2.665], [3.95, 4.421, 5.047], [2.802, 1.524, 7.708], [0.116, 6.753, 8.676], [6.0, 5.337, 0.336], [1.191, 7.663, 5.347], [10.214, 5.903, 3.565], [2.098, 9.023, 11.039], [9.847, 0.172, 11.086], [4.583, 10.958, 10.981], [7.208, 10.881, 1.857], [8.595, 5.212, 9.157], [1.625, 0.859, 10.624], [3.251, 10.059, 3.065], [7.634, 2.455, 11.063], [5.359, 8.264, 1.437], [10.79, 1.458, 7.805], [0.142, 3.76, 10.137], [8.229, 7.606, 0.885], [1.241, 4.417, 6.841], [1.195, 9.777, 8.059], [2.921, 5.895, 10.529], [8.76, 0.717, 5.018], [5.15, 1.005, 5.167], [3.716, 6.39, 7.497], [10.439, 2.305, 2.339], [9.34, 4.241, 6.174]], "La": [[8.787, 8.088, 6.218], [10.553, 9.506, 3.058], [3.056, 2.996, 2.028], [7.105, 3.302, 3.443], [6.073, 8.36, 9.191]], "N": [[2.581, 2.926, 6.075], [1.054, 0.463, 6.79], [8.695, 1.322, 1.497], [2.495, 5.993, 5.734], [7.439, 6.467, 10.479], [4.175, 8.917, 10.943], [1.371, 8.182, 9.38], [4.834, 4.908, 6.831], [10.54, 0.849, 3.944], [2.602, 10.783, 9.277], [1.237, 2.351, 8.997], [1.805, 8.662, 3.554], [0.046, 1.943, 0.383], [10.528, 4.554, 8.143], [6.932, 6.574, 2.041], [6.354, 3.564, 9.779], [1.927, 7.188, 0.799], [6.365, 1.663, 6.665], [2.005, 5.513, 8.577], [7.789, 4.583, 7.427], [10.432, 7.721, 4.47], [4.369, 8.151, 3.21]], "O": [[4.929, 10.023, 4.935], [9.024, 9.806, 1.136], [5.072, 10.45, 1.909], [9.042, 0.747, 7.023], [9.648, 4.078, 2.604], [8.826, 9.908, 4.768], [2.871, 0.569, 4.162], [4.667, 8.223, 7.278], [7.441, 9.599, 7.619], [0.922, 5.824, 2.763], [10.018, 7.004, 1.717], [10.691, 5.92, 10.502], [1.446, 4.577, 0.388], [9.203, 3.632, 10.407], [6.706, 3.725, 1.27], [4.708, 2.626, 4.074], [3.58, 1.735, 10.991], [2.339, 9.073, 6.424], [4.401, 6.465, 1.05], [4.575, 6.36, 9.423], [5.696, 10.863, 9.285], [3.373, 4.925, 3.123], [9.215, 7.014, 8.399], [6.996, 9.126, 2.856], [4.069, 4.271, 0.024], [4.032, 0.21, 6.776], [6.697, 7.594, 5.068], [1.173, 2.734, 3.198], [0.078, 8.148, 7.066], [8.381, 0.925, 9.751], [0.455, 10.283, 0.384], [6.88, 9.116, 0.264], [8.641, 2.784, 5.024], [5.785, 4.992, 4.236], [8.427, 5.538, 4.631], [6.227, 1.005, 0.492], [10.993, 5.317, 5.481], [4.238, 2.649, 8.493], [6.908, 0.763, 3.846], [10.995, 2.804, 6.202], [2.686, 10.858, 1.189], [10.867, 11.011, 9.18]]}}, "run_times": ["melt and quench on the learned potential PET-MAD-S 1.6 (with VASP's single points, to correct its pressure), 6 runs (99 to 104 atoms): 6,214 to 6,660 s each on 4 vCPUs (AMD EPYC).", "r²SCAN+rVV10 relaxation in VASP, 6 runs (99 to 104 atoms): 515 to 2,769 s each on 16 vCPUs (AMD EPYC, Intel Xeon).", "r²SCAN response to a field in VASP, 4 runs (99 to 104 atoms): 2,716 to 4,007 s each on 16 vCPUs (AMD EPYC).", "r²SCAN+rVV10 force constants in VASP, 4 runs (99 to 104 atoms): 846 to 1,269 s each on 16 vCPUs (AMD EPYC, Intel Xeon).", "r²SCAN+rVV10 elastic constants in VASP, 6 runs (99 to 104 atoms): 1,096 to 4,616 s each on 16 vCPUs (AMD EPYC, Intel Xeon).", "HSE06 levels in VASP, 4 runs (99 to 104 atoms): 179 to 304 s each on 16 vCPUs (AMD EPYC, Intel Xeon).", "r²SCAN optical spectrum in VASP, 4 runs (99 to 104 atoms): 490 to 1,262 s each on 16 vCPUs (AMD EPYC)."]}